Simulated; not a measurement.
{"formula": "Nd3TaO7", "space_group": "Cmcm", "property": "band gap", "method": {"name": "HSE06, without phonons or spin–orbit coupling, but for the values that name the coupling", "program": "our DFT code"}, "notes": ["Real 4f levels can lie within the gap, and absorb light below it.", "Coordinates of k are in the reciprocal axes of the conventional cell.", "The remaining notes are on the crystal's structure and ground state.", "A measured crystal that otherwise matches it is reported with a distortion to a lower symmetry, which the calculated one lacks.", "Nd is calculated as trivalent, with its 4f electrons held in the core, so their moment and levels are left out. Its PAW file is pslibrary's, regenerated with an added f projector that was set by agreement with VASP.", "The ground state's values with spin–orbit coupling are our DFT code's without it, plus the changes that VASP finds in r²SCAN, since our DFT code can't add it with our PAW files that hold 4f electrons in the core."], "caution": "The crystal's structure or ground state is in some doubt; see the notes after the results.", "values": {"band_gap_eV": 5.13, "gap_type": "indirect", "valence_top_at": "zone-boundary point k = (0, 1, 0)", "conduction_bottom_at": "zone-boundary point k = (0.5, 0.5, 0)", "least_direct_gap_eV": 5.36, "least_direct_gap_at": "zone-boundary point k = (0, 1, 0)", "band_gap_with_spin_orbit_eV": 4.98, "least_direct_gap_with_spin_orbit_eV": 5.22}, "structure": {"cell": {"a": 7.648, "b": 10.871, "c": 7.702}, "sites": [["Nd", "4a", 0, 0, 0], ["Nd", "8g", 0.2326, 0.2683, 0.25], ["Ta", "4b", 0, 0.5, 0], ["O", "4c", 0, 0.1346, 0.25], ["O", "4c", 0, 0.4433, 0.25], ["O", "4c", 0, 0.8704, 0.25], ["O", "16h", 0.1906, 0.3781, 0.5294]], "relaxed_in": "r²SCAN", "starting_structure": "a calculated one from the Materials Project"}, "ground_state": {"method": "r²SCAN", "program": "our DFT code", "energy_above_hull_meV_per_atom": 7, "band_gap_eV": 4.05, "band_gap_with_spin_orbit_eV": 3.9, "magnetic_order_without_4f_moments": "none"}, "notes_on_the_results": {"notes": ["The gap with spin–orbit coupling is HSE06's, less the 0.15 eV that the coupling takes from the gap in VASP's r²SCAN on this structure. That is only an estimate, and may be too wide, since VASP's band edges weren't searched for. The least direct gap with it is estimated in the same way. The coupling can't be added in our DFT code, since our PAW files with 4f electrons in the core are only scalar-relativistic.", "The remaining notes are on the crystal's structure and ground state.", "The crystal lies 7 meV per atom above another structure of this formula, in space group Pnma.", "The ground state's band edges weren't searched for again with spin–orbit coupling, so its gap with that may be too wide."], "on_the_method": {"known_error": "In our tests on 35 oxides of early transition metals to which it gave over 4 eV, HSE06's gap was always wider than the measured one, mostly an edge of absorption, by 1.0 eV on average."}}, "run_times": {"this_property": ["Our DFT code, HSE06 single point with band energies (22 atoms, 3×3×3 k-mesh, bands at 6 k-points): 3.2 min on 16 vCPUs (AMD EPYC)."]}}